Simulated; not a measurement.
{"formula": "Ta2Ni3Al", "space_group": "P6_3/mmc", "property": "Bader charges", "method": {"name": "r²SCAN, with Bader's analysis of the density", "program": "our DFT code", "known_error": "In our tests on over 100 crystals, our DFT code's and VASP's mean charges of an element differed by 0.01 e in the median, and by about 0.3 e at most, in perchlorates, where our DFT code's match a calculation with all the electrons."}, "notes": ["A Bader charge is not an oxidation state: in a salt it's usually smaller, and in an alloy it also counts how the atoms share the space.", "Our own script averages the atoms' charges, and gives any maximum of the density on a bond between two like atoms of a non-metal or metalloid to those atoms.", "Electrons between the atoms, as in an electride, count as an atom's unless the density has a maximum there.", "The values leave out spin–orbit coupling.", "The remaining notes are on the crystal's structure and ground state.", "The magnetic orders were compared without spin–orbit coupling, which is strong on Ta, and can change which is lowest."], "caution": "The crystal's structure or ground state is in some doubt; see the notes after the results.", "structure": {"cell": {"a": 4.871, "c": 7.722}, "sites": [["Ta", "4f", "1/3", "2/3", 0.0643], ["Ni", "6h", 0.8289, 0.6578, 0.25], ["Al", "2a", 0, 0, 0]], "relaxed_in": "r²SCAN", "starting_structure": "a calculated one from the Alexandria database"}, "values": {"mean_charges_e": {"Ta": 0.83, "Ni": -1.11, "Al": 1.67}, "mean_basin_volumes_Å3": {"Ta": 15.3, "Ni": 14.2, "Al": 6.2}}, "ground_state": {"method": "r²SCAN", "program": "our DFT code", "energy_above_hull_meV_per_atom": 37, "magnetic_order": "ferromagnetic"}, "notes_on_the_results": {"notes": ["The remaining notes are on the crystal's structure and ground state.", "DFT often gives a metal weak moments that the real one lacks, so this one's may not be real."]}, "run_times": {"this_property": ["Our DFT code, r²SCAN single point with Bader charges (12 atoms, 700 k-points, spin-polarised): 61 s on 16 vCPUs (Intel Xeon)."]}}